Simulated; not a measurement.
{"material": "amorphous SiO₂/largely crystalline HfO₂ with an oxide layer of 50% In and 50% Nd", "family": "dipole layers between amorphous silica and largely crystalline hafnia", "design": {"dopant": "Nd", "codopant": "In", "share": 50}, "added_cations_1e14_per_cm2": {"In": 3.63, "Nd": 3.63}, "method": "Learned potentials made this structure. NEP89 quenched the two films, and PET-MAD relaxed them, and then, with every mass set to 25 u, melted the middle of the stack at 5000 K, held it at 3200 K for 4.5 ps, cooled it to 1400 K in 9 ps and then to 100 K, and relaxed it. r²SCAN in our DFT code at 500 eV (PAW, Γ point, dipole correction) then relaxed it for up to 12 steps, towards 0.12 eV/Å. Atoms tagged 0 stayed where the potentials put them, and those tagged 2 moved as one body. The undoped stacks' and crystalline oxides' values were calculated beforehand in our DFT code, with the same PAW files. A threshold shift is the vacuum step of a blank, which is the same stack with a layer of HfO₂, less this stack's. The learned potential is poor for open 4f shells, so it melted La in place of Nd, and only the DFT relaxation tells the two apart. There Nd is trivalent, with its 4f electrons held in the core, so their levels are left out of the gap.", "check_against_measurements": "This method missed its check: for six elements, differences between mean shifts were 0.32 V off, where 0.25 was allowed and predicting no change gives 0.44. That supports a large change's direction, and not its size. The other quantities are unchecked. No measured shift was compared for In. No measured shift was compared for Nd.", "limits": "There is no silicon channel, gate metal or fixed charge, and the layer was put at the interface by hand. The potentials have no explicit long-range electrostatics. PET-MAD's energies favour large dipoles more than r²SCAN's do, so it probably exaggerates differences between layers. The slab's free faces can set its gap. The melt's height is fixed by an assumed volume for each oxide, which the added thickness mostly repeats.", "note": "This is one small glass. Its step scatters from glass to glass by 0.6 to 1.2 V, depending on the layer, so only the mean of many is a prediction. A state's shares are as our DFT code divides it among the atoms, and another division would give other shares.", "caution": "Some of these results are doubtful; see the notes after them.", "zero_of_the_shifts": "The blank only adds HfO₂ to HfO₂, which should shift nothing, yet its vacuum step lies 0.26 ± 0.05 V from that of the stack with no layer, for an unknown cause. So the zero of these shifts is unsure by about that much, and those from the blank were mostly more negative than the measured ones.", "threshold_shift_of_all_cells_V": {"mean": -0.443, "standard_error": 0.072, "cells": 127, "mean_from_the_stack_with_no_layer": -0.181}, "r2SCAN": {"vacuum_step_hafnia_less_silica_eV": -1.318, "slab_gap_eV": 3.763, "highest_filled_state_shares": {"O": 0.95, "Si": 0.0, "Hf": 0.04, "In": 0.0, "Nd": 0.0}, "lowest_empty_state_shares": {"O": 0.51, "Si": 0.01, "Hf": 0.33, "In": 0.15, "Nd": 0.01}, "threshold_shift_V": 0.864, "largest_force_left_eV_per_angstrom": 0.114, "dopants": {"In": {"effective_coordination_number": 5.12, "oxygen_bond_angstrom": 2.147, "share_of_its_oxygens_on_Si": 0.32, "share_of_its_oxygens_on_Hf": 0.68}, "Nd": {"effective_coordination_number": 6.14, "oxygen_bond_angstrom": 2.426, "share_of_its_oxygens_on_Si": 0.6, "share_of_its_oxygens_on_Hf": 0.55}}, "Si_O_Si_bridges": 36, "oxygens_on_one_Si": 24, "O_O_bonds": 0}, "structure_from_the_learned_potentials": {"cell_angstrom": [10.5, 10.5, 29.0], "elements": "O O Si Si Si O O O Si O O Si O O Si O Si O Si Si O O O O O Si O Si O O O O Si O Si Si O O Si O O O O Si O O O O O O Si O O Si O O O O O O Si O Si O Si Si O O O Si Si O O O O O O O Hf O O Hf O Hf O Hf Hf O Hf O Hf Hf O O Hf O O O Hf O O O O O O Hf O O Hf O O Hf O O Hf O Hf O Hf O Hf Hf Hf O Hf O Hf O O O Hf O O O O O O O O O Hf O O Hf In Nd O O Nd O O In O O In O O O O Nd O Nd In O", "tags": "11100011100110011011101000011110000000100010011110101111001111101011100022111121112122111221121122212221122111211111211112212211121212112211111211111111111111111111", "positions_angstrom": [[5.459, 6.705, 12.831], [9.383, 0.554, 10.762], [0.788, 5.146, 10.981], [5.177, 0.056, 6.826], [10.236, 8.836, 7.212], [8.065, 0.122, 8.525], [1.449, 3.648, 10.82], [4.153, 7.748, 15.444], [4.942, 6.67, 16.403], [1.141, 4.42, 7.606], [4.697, 5.555, 5.646], [7.426, 4.929, 18.866], [8.436, 4.406, 14.332], [2.021, 5.082, 5.241], [1.091, 3.98, 6.039], [0.91, 5.592, 12.52], [4.972, 5.224, 12.367], [6.965, 6.523, 6.789], [8.954, 9.891, 9.678], [4.668, 5.287, 9.275], [1.329, 6.088, 9.718], [5.476, 10.496, 8.389], [7.992, 6.451, 9.242], [4.266, 1.364, 6.427], [8.49, 2.088, 6.796], [3.159, 6.142, 5.771], [2.283, 10.496, 5.456], [5.302, 0.152, 9.952], [4.779, 7.551, 17.822], [1.554, 0.966, 10.59], [5.089, 4.763, 10.795], [9.384, 10.019, 6.416], [2.674, 8.983, 5.969], [4.204, 9.258, 6.547], [2.622, 1.268, 6.439], [8.585, 3.684, 6.453], [8.774, 4.814, 7.633], [2.877, 6.382, 7.358], [2.584, 0.41, 9.469], [6.706, 0.15, 6.22], [2.934, 7.616, 5.087], [1.292, 8.655, 6.801], [2.876, 9.286, 9.429], [8.154, 0.487, 6.947], [1.854, 2.555, 5.861], [8.142, 8.827, 10.506], [3.258, 4.564, 9.057], [4.114, 5.318, 16.649], [6.428, 0.998, 10.686], [9.471, 7.399, 7.019], [1.603, 2.252, 11.6], [7.084, 4.106, 5.862], [7.505, 3.904, 10.399], [9.427, 0.961, 12.316], [5.171, 9.125, 10.603], [3.622, 4.886, 13.135], [10.009, 3.853, 5.606], [5.543, 4.683, 8.009], [3.059, 7.595, 11.506], [9.743, 4.959, 10.632], [8.215, 5.38, 10.472], [8.181, 2.003, 12.739], [3.807, 8.177, 10.255], [2.164, 1.002, 7.999], [5.059, 0.117, 13.594], [2.068, 5.464, 8.422], [0.192, 2.011, 12.483], [3.962, 1.056, 10.062], [3.711, 10.098, 12.885], [8.352, 6.4, 7.652], [6.032, 5.204, 6.536], [10.206, 9.215, 8.793], [9.539, 3.487, 22.268], [2.034, 10.347, 21.649], [2.01, 1.796, 20.074], [2.631, 2.258, 12.814], [8.128, 7.674, 13.784], [7.608, 0.712, 15.428], [3.476, 8.748, 22.098], [2.455, 5.069, 19.682], [7.876, 4.55, 20.402], [7.818, 9.929, 17.964], [10.118, 8.831, 23.913], [6.017, 3.784, 21.059], [2.064, 1.752, 23.574], [3.245, 1.711, 21.911], [7.265, 5.936, 13.96], [5.115, 5.788, 21.041], [9.344, 2.44, 17.682], [4.293, 3.529, 22.064], [8.851, 1.568, 22.063], [0.339, 0.029, 19.856], [2.384, 9.818, 16.779], [6.975, 4.903, 22.808], [6.053, 0.212, 21.07], [6.324, 6.22, 15.691], [9.93, 7.181, 22.027], [7.377, 7.894, 23.839], [6.101, 6.767, 22.888], [6.363, 9.665, 13.356], [10.044, 10.322, 21.773], [1.669, 3.703, 21.774], [2.145, 8.799, 23.728], [7.012, 2.156, 21.66], [6.014, 4.005, 18.967], [0.79, 7.074, 23.488], [1.888, 6.963, 21.789], [5.052, 1.835, 20.214], [5.548, 7.517, 19.764], [1.404, 6.614, 17.738], [2.057, 5.178, 23.797], [4.516, 9.455, 16.673], [0.704, 3.519, 18.013], [8.947, 9.852, 19.615], [6.639, 2.677, 11.638], [0.883, 8.728, 19.202], [8.884, 5.391, 22.029], [5.584, 1.715, 13.348], [0.716, 3.518, 20.024], [7.673, 6.15, 11.782], [1.338, 6.834, 19.779], [3.188, 5.324, 22.089], [0.676, 3.536, 23.468], [6.31, 9.478, 19.442], [8.547, 8.69, 22.434], [10.06, 1.57, 23.756], [5.391, 2.285, 17.979], [10.412, 5.405, 20.312], [7.523, 1.456, 18.11], [7.544, 10.484, 22.432], [7.428, 2.468, 14.819], [10.08, 5.361, 23.809], [9.244, 9.109, 16.73], [5.561, 8.539, 21.651], [7.571, 7.114, 21.418], [3.493, 7.954, 20.22], [4.106, 6.914, 23.149], [4.472, 0.171, 22.336], [4.436, 0.554, 17.9], [8.456, 4.243, 17.867], [2.33, 4.818, 17.407], [1.13, 8.363, 14.821], [3.49, 3.011, 17.554], [0.852, 10.42, 23.362], [0.749, 8.496, 16.881], [1.776, 0.028, 14.148], [4.523, 6.924, 9.411], [1.809, 4.805, 15.485], [2.577, 7.01, 13.648], [5.941, 2.882, 16.094], [0.203, 0.852, 17.981], [2.243, 1.31, 17.495], [9.756, 2.036, 20.171], [9.655, 10.341, 13.427], [6.888, 8.206, 11.933], [6.1, 4.204, 13.072], [4.514, 0.266, 15.144], [6.499, 9.185, 16.643], [1.896, 1.917, 15.46], [0.22, 3.842, 14.264], [9.334, 2.542, 15.764], [3.83, 3.119, 14.748], [8.194, 9.39, 14.824], [6.988, 6.452, 18.754]]}, "structure_after_r2SCAN": {"cell_angstrom": [10.5, 10.5, 29.0], "elements": "O O Si Si Si O O O Si O O Si O O Si O Si O Si Si O O O O O Si O Si O O O O Si O Si Si O O Si O O O O Si O O O O O O Si O O Si O O O O O O Si O Si O Si Si O O O Si Si O O O O O O O Hf O O Hf O Hf O Hf Hf O Hf O Hf Hf O O Hf O O O Hf O O O O O O Hf O O Hf O O Hf O O Hf O Hf O Hf O Hf Hf Hf O Hf O Hf O O O Hf O O O O O O O O O Hf O O Hf In Nd O O Nd O O In O O In O O O O Nd O Nd In O", "tags": "11100011100110011011101000011110000000100010011110101111001111101011100022111121112122111221121122212221122111211111211112212211121212112211111211111111111111111111", "positions_angstrom": [[5.548, 6.855, 12.79], [9.413, 0.663, 10.696], [0.83, 5.251, 10.94], [5.177, 0.056, 6.826], [10.236, 8.836, 7.212], [8.065, 0.122, 8.525], [1.493, 3.769, 10.69], [4.261, 8.121, 15.206], [5.073, 7.044, 16.151], [1.141, 4.42, 7.606], [4.697, 5.555, 5.646], [7.567, 5.439, 18.574], [8.608, 4.587, 14.214], [2.021, 5.082, 5.241], [1.091, 3.98, 6.039], [0.995, 5.663, 12.48], [5.09, 5.368, 12.338], [6.965, 6.523, 6.789], [8.99, 9.941, 9.672], [4.689, 5.342, 9.26], [1.354, 6.186, 9.673], [5.476, 10.496, 8.389], [8.006, 6.524, 9.223], [4.266, 1.364, 6.427], [8.49, 2.088, 6.796], [3.159, 6.142, 5.771], [2.283, 10.496, 5.456], [5.321, 0.218, 9.939], [4.834, 7.868, 17.599], [1.57, 1.054, 10.573], [5.168, 4.834, 10.775], [9.384, 10.019, 6.416], [2.674, 8.983, 5.969], [4.204, 9.258, 6.547], [2.622, 1.268, 6.439], [8.585, 3.684, 6.453], [8.774, 4.814, 7.633], [2.877, 6.382, 7.358], [2.599, 0.45, 9.475], [6.706, 0.15, 6.22], [2.934, 7.616, 5.087], [1.292, 8.655, 6.801], [2.881, 9.328, 9.456], [8.154, 0.487, 6.947], [1.854, 2.555, 5.861], [8.212, 8.896, 10.544], [3.281, 4.606, 9.074], [4.23, 5.684, 16.275], [6.457, 1.09, 10.624], [9.471, 7.399, 7.019], [1.615, 2.398, 11.502], [7.084, 4.106, 5.862], [7.569, 3.992, 10.33], [9.46, 1.159, 12.221], [5.203, 9.184, 10.584], [3.732, 5.018, 13.075], [10.009, 3.853, 5.606], [5.543, 4.683, 8.009], [3.133, 7.604, 11.5], [9.787, 5.07, 10.607], [8.261, 5.466, 10.446], [8.158, 2.115, 12.665], [3.841, 8.22, 10.248], [2.164, 1.002, 7.999], [5.055, 0.333, 13.42], [2.068, 5.464, 8.422], [0.164, 2.275, 12.338], [3.979, 1.12, 10.026], [3.741, 10.267, 12.698], [8.352, 6.4, 7.652], [6.032, 5.204, 6.536], [10.206, 9.215, 8.793], [9.726, 3.991, 21.989], [2.22, 10.852, 21.37], [2.198, 2.31, 19.784], [2.617, 2.421, 12.733], [8.236, 7.895, 13.639], [7.788, 0.956, 15.506], [3.663, 9.252, 21.819], [2.637, 5.536, 19.416], [8.042, 5.073, 20.111], [7.88, 10.41, 17.571], [10.305, 9.336, 23.634], [6.204, 4.291, 20.792], [2.251, 2.257, 23.295], [3.432, 2.216, 21.632], [7.437, 6.12, 13.863], [5.303, 6.3, 20.775], [9.424, 2.904, 17.603], [4.48, 4.034, 21.785], [9.037, 2.073, 21.785], [0.4, 0.442, 19.544], [2.424, 10.2, 16.557], [7.161, 5.408, 22.53], [6.24, 0.702, 20.781], [6.501, 6.593, 15.56], [10.117, 7.686, 21.748], [7.563, 8.399, 23.56], [6.288, 7.272, 22.609], [6.402, 9.918, 13.276], [10.231, 10.827, 21.494], [1.856, 4.208, 21.496], [2.332, 9.304, 23.449], [7.203, 2.652, 21.346], [6.16, 4.503, 18.693], [0.977, 7.578, 23.209], [2.074, 7.467, 21.51], [5.196, 2.322, 19.953], [5.718, 8.009, 19.489], [1.567, 7.032, 17.485], [2.243, 5.683, 23.518], [4.529, 9.788, 16.524], [0.839, 3.985, 17.757], [9.008, 10.408, 19.319], [6.607, 2.807, 11.532], [0.947, 9.144, 18.945], [9.07, 5.895, 21.75], [5.511, 1.922, 13.146], [0.92, 3.996, 19.755], [7.721, 6.249, 11.739], [1.504, 7.286, 19.517], [3.374, 5.828, 21.81], [0.863, 4.04, 23.19], [6.421, 9.97, 19.141], [8.733, 9.195, 22.155], [10.247, 2.075, 23.477], [5.509, 2.713, 17.79], [10.591, 5.881, 20.06], [7.579, 1.968, 17.962], [7.73, 10.989, 22.153], [7.627, 2.723, 14.718], [10.267, 5.866, 23.53], [9.312, 9.382, 16.532], [5.747, 9.043, 21.372], [7.76, 7.629, 21.142], [3.662, 8.476, 19.944], [4.293, 7.419, 22.87], [4.658, 0.676, 22.057], [4.534, 0.977, 17.657], [8.597, 4.741, 17.581], [2.479, 5.238, 17.133], [1.244, 8.632, 14.608], [3.616, 3.423, 17.244], [1.039, 10.925, 23.083], [0.809, 8.83, 16.63], [1.93, 0.264, 14.038], [4.555, 6.978, 9.378], [1.88, 5.213, 15.254], [2.609, 7.081, 13.627], [6.055, 3.162, 15.857], [0.316, 1.303, 17.73], [2.351, 1.726, 17.292], [9.904, 2.557, 19.873], [9.773, 10.597, 13.373], [6.879, 8.348, 11.902], [6.228, 4.362, 13.041], [4.464, 0.563, 14.947], [6.51, 9.51, 16.447], [1.928, 2.272, 15.274], [0.404, 3.948, 14.187], [9.45, 2.812, 15.681], [3.964, 3.296, 14.591], [8.25, 9.645, 14.635], [7.156, 6.968, 18.475]]}, "notes_on_the_results": {"known_limit": "Where our DFT code holds a lanthanide's 4f shell in the core, it uses pslibrary's PAW files with an added f projector. That projector was set by agreement with VASP, so a repeat in VASP isn't wholly independent. "}, "run_times": ["melt and quench of 2 cells with the learned potential PET-MAD, 64 runs (164 atoms): 2,757 to 4,960 s each on 4 vCPUs (AMD EPYC, Intel Xeon).", "r²SCAN relaxation in our DFT code, 127 runs (164 atoms): 118 to 1,465 s each on 16 vCPUs (AMD EPYC, Intel Xeon).", "HSE06 single point in our DFT code, 4 runs (164 atoms): 840 to 1,235 s each on 16 vCPUs (Intel Xeon)."]}